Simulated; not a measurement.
{"formula": "Ba5Hf4S13", "space_group": "I4/mmm", "property": "Seebeck coefficient against doping and temperature", "of": {"carriers": "holes"}, "method": {"name": "Boltzmann equation at a constant relaxation time, on HSE06's bands with spin–orbit coupling, as our own script fitted them to its levels and r²SCAN's", "program": "The DFT code and BoltzTraP2 26.3.1", "known_error": "In our tests on 16 doped crystals with gaps under 1 eV in r²SCAN, it missed 66 measured coefficients by 20 μV/K in the median, and nine in ten by under 70. Our checks add no k-points between the lines that a note describes, so a value can occasionally be off by several times what they show, above all where many bands cross near an edge, as in a supercell."}, "notes": ["Each mass is that of one parabolic band with as many holes and the same conductivity or Seebeck coefficient.", "While one sign of carrier conducts, the coefficient depends on how the relaxation time changes with energy, and not on its length. The second set of values has scattering in proportion to the density of states, which in doped crystals missed measurements by more, nearly always falling short, and sometimes had the wrong sign.", "The highest power factor is sought among the dopings of 10¹⁷ to 10²¹ per cm³ that give the coefficient the carriers' own sign, and leave the Fermi level within 0.5 eV of the gap.", "Doping only moves the Fermi level in the static crystal's bands, which is crude at 10²¹ per cm³. Phonon drag and polarons are left out, and whether the crystal can be so doped or so heated isn't calculated."], "caution": "Some of these results are doubtful; see the notes after them.", "values": {"net_doping_per_cm3": [1e+18, 1e+19, 1e+20, 1e+21], "seebeck_coefficient_microvolt_per_K": {"300 K": [644, 447, 260, 83], "600 K": [719, 521, 323, 123], "900 K": [745, 553, 355, 156]}, "seebeck_coefficient_with_scattering_by_density_of_states_microvolt_per_K": {"300 K": [552, 358, 194, 106], "600 K": [703, 505, 314, 133], "900 K": [671, 544, 348, 147]}, "seebeck_coefficient_by_axis_microvolt_per_K": {"a": {"300 K": [651, 454, 265, 84], "600 K": [721, 523, 325, 124], "900 K": [745, 554, 355, 155]}, "c": {"300 K": [543, 346, 163, 13], "600 K": [638, 440, 246, 90], "900 K": [726, 528, 336, 200]}}, "conductivity_over_relaxation_time_1e18_per_ohm_m_s": {"300 K": [0.017, 0.17, 1.6, 16], "600 K": [0.016, 0.16, 1.6, 16], "900 K": [0.016, 0.16, 1.6, 16]}, "conductivity_over_relaxation_time_by_axis_1e18_per_ohm_m_s": {"a": {"300 K": [0.024, 0.24, 2.3, 24], "600 K": [0.024, 0.24, 2.4, 24], "900 K": [0.024, 0.24, 2.4, 24]}, "c": {"300 K": [0.0032, 0.031, 0.24, 0.82], "600 K": [0.0014, 0.014, 0.13, 0.71], "900 K": [0.0011, 0.011, 0.1, 0.84]}}, "undoped_seebeck_coefficient_microvolt_per_K": {"900 K": -553}, "undoped_seebeck_coefficient_with_scattering_by_density_of_states_microvolt_per_K": {"900 K": -781}, "undoped_seebeck_coefficient_by_axis_microvolt_per_K": {"a": {"900 K": -558}, "c": {"900 K": null}}, "undoped_conductivity_over_relaxation_time_1e18_per_ohm_m_s": {"900 K": 0.0027}, "undoped_conductivity_over_relaxation_time_by_axis_1e18_per_ohm_m_s": {"a": {"900 K": 0.004}, "c": {"900 K": null}}, "undoped_carriers_of_each_sign_per_cm3": {"900 K": 2.6e+16}, "fermi_level_below_the_valence_band_top_eV": {"300 K": [-0.12, -0.06, 0.01, 0.11], "600 K": [-0.3, -0.18, -0.06, 0.11], "900 K": [-0.5, -0.32, -0.14, 0.09]}, "conductivity_mass_in_electron_masses": {"300 K": [1.7, 1.7, 1.7, 1.7], "600 K": [1.7, 1.7, 1.7, 1.7], "900 K": [1.8, 1.8, 1.8, 1.8]}, "seebeck_mass_in_electron_masses": {"300 K": [3.2, 3.2, 3.4, 2.9], "600 K": [2.9, 2.9, 2.8, 2.3], "900 K": [2.5, 2.5, 2.4, 2.2]}, "highest_power_factor_over_relaxation_time_1e10_W_per_m_K2_s": {"300 K": 16, "600 K": 28, "900 K": 39}, "doping_at_that_power_factor_per_cm3": {"300 K": 4e+20, "600 K": 5e+20, "900 K": 8e+20}, "seebeck_coefficient_at_that_power_factor_microvolt_per_K": {"300 K": 152, "600 K": 178, "900 K": 172}, "gap_of_these_bands_eV": 1.37}, "structure": {"cell": {"a": 4.965, "c": 45.407}, "sites": [["Ba", "2a", 0, 0, 0], ["Ba", "4e", 0, 0, 0.1072], ["Ba", "4e", 0, 0, 0.211], ["Hf", "4e", 0, 0, 0.3339], ["Hf", "4e", 0, 0, 0.4449], ["S", "2b", 0, 0, 0.5], ["S", "4e", 0, 0, 0.2792], ["S", "4e", 0, 0, 0.3903], ["S", "8g", 0, 0.5, 0.0546], ["S", "8g", 0, 0.5, 0.1632]], "relaxed_in": "r²SCAN+rVV10", "starting_structure": "a calculated one from the Materials Project"}, "ground_state": {"method": "r²SCAN+rVV10", "program": "dft", "energy_above_hull_meV_per_atom": 14, "magnetic_order": "none"}, "notes_on_the_results": {"notes": ["The bands are r²SCAN's, corrected by a fit to HSE06's own levels at 36 k-points. Near the edges the fit misses a point that is left out of it by about 4 meV, on average.", "The bands have a gap of 1.37 eV, against a gap of 0.91 eV in r²SCAN with spin–orbit coupling.", "The sums count the calculated bands' states within 1.2 eV of the band edges, with BoltzTraP2's limit on the Fermi function's argument (fd._FD_XMAX) set to 60. For the second set, our script finds the mean squared velocity at each energy in bins of 0.005 meV, on up to eight randomly shifted k-meshes.", "BoltzTraP2 interpolated the bands from 510 k-points that symmetry leaves distinct, and misses further points near the edges by about 1 meV. The crystal's lattice planes lie up to 22.7 Å apart, so each k-point near a band edge was put on a line of 16 across the zone, at right angles to those planes. As a check, the sums were repeated with lines of half as many, and with a Fourier series that is smoother from one line to the next, each time with other random shifts. That changes the given tables of Seebeck coefficients and conductivities by 3% or less, with a coefficient's size taken as at least 86 μV/K and at most 500. The values along an axis are null wherever it conducts under 2% as well as the best, since the fit's errors of a few meV can exceed the bands' own dispersion along it.", "At 900 K and light doping, the undoped crystal's own electrons and holes shrink the second set's values. Those values then hang on the gap.", "The undoped values hang on the gap, and the coefficient above all on the assumption that electrons and holes have the same relaxation time. At 900 K they hold only for a perfect crystal, since a real one's defects can outnumber so few carriers. At 300 and 600 K so few carriers cross the gap that they aren't given.", "The values without an axis are for grains of all orientations side by side. It can conduct under 5% as well along c as it does at best, so the coefficient there is of little use, and a few carriers of the other sign can set it.", "The remaining notes are on the crystal's structure and ground state.", "At its size, the gap in r²SCAN+rVV10 is typically 20 to 40% too narrow, by our tests, and can be under half the real one."]}, "run_times": {"this_property": ["r²SCAN single point, 2 runs (22 atoms): 17 s (25 k-points) and 24 s (81 k-points) on 4 vCPUs (AMD EPYC).", "r²SCAN single point with band energies, 2 runs (22 atoms, 49 k-points): 10 s (bands at 11 k-points) and 16 s (bands at 45 k-points) on 16 vCPUs (AMD EPYC).", "r²SCAN+SOC single point with band energies, 13 runs (22 atoms, 49 k-points): from 24 s (bands at 3 k-points) to 6.5 min (bands at 59 k-points) on 16 vCPUs, summing to 26 min.", "Gaussian-process model of a hybrid's correction to the bands, 3 runs: 1 to 2 s each on 4 vCPUs (AMD EPYC), summing to 5 s.", "HSE06+SOC single point with band energies, 5 runs (22 atoms, 25 k-points, bands at 6 k-points, light settings): 12 to 14 min each on 8 vCPUs (AMD EPYC), summing to 66 min.", "BoltzTraP2, band interpolation and Boltzmann transport, 3 runs (22 atoms, 20 bands): from 39 s (285 irreducible k-points) to 97 s (510 irreducible k-points) on 4 vCPUs (Intel Xeon), summing to 3.3 min.", "Together these used 16 vCPU-hours."]}}